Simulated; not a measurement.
{"formula": "TiAs2", "space_group": "Pnnm", "property": "plasma frequency and Fermi velocity", "method": {"name": "r²SCAN", "program": "The DFT code and BoltzTraP2 26.3.1", "known_error": "In our tests on 28 metals, its plasma frequencies missed the measured ones by 13% in the median and were mostly too high, most of all in the magnets Fe and FeSn, at 1.7 and 2.6 times the measured."}, "notes": ["BoltzTraP2 interpolated the bands from 240 irreducible k-points. The sums over the Fermi surface are at 300 K, without spin–orbit coupling. The plasma frequency is Drude's, unscreened. All electrons are taken to have one mean free path λ, which isn't calculated. Correlations that make electrons heavier are left out."], "structure": {"cell": {"a": 8.936, "b": 13.234, "c": 3.49}, "sites": [["Ti", "4g", 0.0173, 0.2474, 0], ["Ti", "4g", 0.1725, 0.9927, 0], ["As", "4g", 0.1136, 0.4419, 0], ["As", "4g", 0.276, 0.8026, 0], ["As", "4g", 0.332, 0.164, 0], ["As", "4g", 0.4886, 0.5997, 0]], "relaxed_in": "r²SCAN", "starting_structure": "a calculated one from the Materials Project"}, "values": {"plasma_frequency_eV": 1.7, "rms_fermi_velocity_1e5_m_per_s": 3.4, "resistivity_times_mean_free_path_1e-16_ohm_m2": 62.7, "lowest_plasma_frequency_eV": 1.19, "highest_plasma_frequency_eV": 2.14, "resistivity_times_mean_free_path_along_best_axis_1e-16_ohm_m2": 43.3, "resistivity_times_mean_free_path_along_worst_axis_1e-16_ohm_m2": 115}, "ground_state": {"method": "r²SCAN", "program": "dft", "energy_above_hull_meV_per_atom": 11, "magnetic_order": "none"}, "notes_on_the_results": {"notes": ["The plasma frequency is 2.14 eV along b, 1.66 along c and 1.19 along a, with a root mean square of 1.70. On their own k-mesh, these sums have 0.17 states per eV and atom at the Fermi level.", "The resistivity times λ is 43.3 × 10⁻¹⁶ Ω m² along b, 62.3 along c and 115 along a, with a harmonic mean of 62.7."]}, "run_times": {"this_property": ["r²SCAN single point with band energies, 5 runs (24 atoms, 165 k-points): from 33 s (bands at 46 k-points) to 78 s (bands at 320 k-points) on 16 vCPUs (AMD EPYC), summing to 4.5 min.", "BoltzTraP2, band interpolation and Boltzmann transport, 3 runs (24 atoms, 9 bands): from 3 s (46 irreducible k-points) to 3 s (240 irreducible k-points) on 4 vCPUs (AMD EPYC), summing to 9 s.", "Together these used 72 vCPU-minutes."]}}